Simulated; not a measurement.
{"material": "amorphous Ta₀.₈Sc₀.₂O₂.₃ on GaN", "family": "amorphous insulators on GaN and silicon carbide", "design": {"channel": "GaN", "host": "Ta", "guest": "Sc", "share": 0.2, "nitrogen": 0}, "what": "one periodic stack of amorphous Ta₀.₈Sc₀.₂O₂.₃ and GaN(0001), with two interfaces", "formula": "Ga120Sc6Ta24H18N120O78", "method": "Quenched from the melt with the learned potential PET-MAD, and partly relaxed in r²SCAN with the channel's inner planes held. The barriers use this stack's line-up, HSE06 edges for the channel, and dielectric-dependent PBE0 edges for the vibrating glass. The channel is two mirrored halves, whose backs are capped with hydrogen and face each other across a gap.", "check_against_measurements": {"summary": "Barriers for holes were compared with 18 photoemission values from three groups, mostly of simple oxides on GaN. A change of insulator within one group's values was 0.63 eV off, against 1.03 eV for predicting no change, but among the metal oxides alone it was hardly better than predicting no change. Barriers for electrons failed the same check (1.6 eV off, no better than no change), and oxynitrides, the interface's own dipole and the other properties are unchecked.", "properties": {"barrier for holes": {"bar": "missed, with an error in a change of 0.63 eV, where 0.5 was allowed and predicting no change gives 1.03", "least_change_taken_as_resolved": "0.65 eV"}}, "failed": {"barrier for electrons": "an error in a change of 1.63 eV, against a bar of 0.50 and 1.60 for predicting no change"}}, "known_limit": "Against 12 measured cases on GaN and SiC, ten of this method's conduction edges were within about 0.8 eV, as often high as low. MgO's was about 3 eV too low, and that of an oxide of Al and Ti 1.5 eV too high. So a change in the barrier for electrons between insulators was no better than predicting none.", "caveats": ["By our own rule, a cell is partly crystallised if its cations' strongest Bragg peak is over half a perfect crystal's. Glassy ones have 0.15 to 0.4 of it, and some lie between.", "The hybrid's gaps of these glasses can miss those of real films by about 2 eV either way. Silica's is 9.9 eV against a measured 8.9 (Afanas'ev and Stesmans, 2000), and MgO's barriers on GaN are 2.3 eV for holes and 0.1 for electrons, against a measured 1.2 and 2.8 (Supardan and colleagues, 2019)."], "against_photoemission": "This very pair wasn't compared. In the check's Ta₂O₅ on GaN, the insulator's conduction edge over the channel's valence edge is 0.78 eV above one group's measured value, and the barrier for holes is 0.44 eV above one group's measured value. This design may miss by another amount.", "quench_ps": 13.8, "partly_crystallised": false, "strongest_bragg_peak_of_the_cations": 0.27, "barriers_ev": {"electrons": 1.317, "holes": 1.248}, "r2scan_gap_at_one_k_point_ev": 2.431, "largest_force_left_ev_angstrom": 0.078, "structure_from_learned_potential": {"lattice_angstrom": [[9.567, 5.524, 0.0], [-9.567, 5.524, 0.0], [0.0, 0.0, 46.801]], "sites_fractional": [["Ga", 0.9967, 0.4983, 0.5981], ["Ga", 0.1651, 0.8328, 0.5994], ["Ga", 0.9963, 0.9959, 0.6011], ["Ga", 0.1659, 0.3355, 0.5991], ["Ga", 0.3303, 0.6641, 0.5962], ["Ga", 0.3343, 0.1684, 0.5994], ["Ga", 0.5003, 0.502, 0.5996], ["Ga", 0.666, 0.8331, 0.6014], ["Ga", 0.5011, 0.0008, 0.5995], ["Ga", 0.6656, 0.3355, 0.6005], ["Ga", 0.8336, 0.6671, 0.5985], ["Ga", 0.8373, 0.1683, 0.5987], ["N", 0.1631, 0.6663, 0.5851], ["N", 0.3323, 0.001, 0.586], ["N", 0.1635, 0.1649, 0.5876], ["N", 0.3339, 0.4984, 0.5847], ["N", 0.5003, 0.8328, 0.5855], ["N", 0.5006, 0.3356, 0.5859], ["N", 0.6661, 0.6666, 0.5862], ["N", 0.833, 0.9983, 0.586], ["N", 0.6691, 0.1698, 0.587], ["N", 0.8294, 0.4988, 0.585], ["N", 0.0011, 0.8357, 0.5856], ["N", 0.0018, 0.3343, 0.5847], ["Ga", 0.1657, 0.6667, 0.5436], ["Ga", 0.3331, 0.0, 0.5443], ["Ga", 0.1658, 0.1659, 0.5448], ["Ga", 0.3337, 0.4993, 0.5435], ["Ga", 0.5012, 0.8338, 0.5441], ["Ga", 0.5006, 0.3341, 0.5442], ["Ga", 0.6664, 0.6669, 0.5444], ["Ga", 0.8333, 0.9991, 0.5445], ["Ga", 0.6672, 0.1675, 0.5446], ["Ga", 0.8323, 0.4996, 0.5439], ["Ga", 0.0003, 0.8342, 0.5441], ["Ga", 0.0005, 0.3334, 0.5436], ["N", 0.0, 0.5, 0.5303], ["N", 0.1667, 0.8333, 0.5303], ["N", 0.0, 0.0, 0.5303], ["N", 0.1667, 0.3333, 0.5303], ["N", 0.3333, 0.6667, 0.5303], ["N", 0.3333, 0.1667, 0.5303], ["N", 0.5, 0.5, 0.5303], ["N", 0.6667, 0.8333, 0.5303], ["N", 0.5, 0.0, 0.5303], ["N", 0.6667, 0.3333, 0.5303], ["N", 0.8333, 0.6667, 0.5303], ["N", 0.8333, 0.1667, 0.5303], ["Ga", 0.0, 0.5, 0.4885], ["Ga", 0.1667, 0.8333, 0.4885], ["Ga", 0.0, 0.0, 0.4885], ["Ga", 0.1667, 0.3333, 0.4885], ["Ga", 0.3333, 0.6667, 0.4885], ["Ga", 0.3333, 0.1667, 0.4885], ["Ga", 0.5, 0.5, 0.4885], ["Ga", 0.6667, 0.8333, 0.4885], ["Ga", 0.5, 0.0, 0.4885], ["Ga", 0.6667, 0.3333, 0.4885], ["Ga", 0.8333, 0.6667, 0.4885], ["Ga", 0.8333, 0.1667, 0.4885], ["N", 0.1667, 0.6667, 0.4748], ["N", 0.3333, 1.0, 0.4748], ["N", 0.1667, 0.1667, 0.4748], ["N", 0.3333, 0.5, 0.4748], ["N", 0.5, 0.8333, 0.4748], ["N", 0.5, 0.3333, 0.4748], ["N", 0.6667, 0.6667, 0.4748], ["N", 0.8333, 1.0, 0.4748], ["N", 0.6667, 0.1667, 0.4748], ["N", 0.8333, 0.5, 0.4748], ["N", 0.0, 0.8333, 0.4748], ["N", 1.0, 0.3333, 0.4748], ["Ga", 0.1667, 0.6667, 0.433], ["Ga", 0.3333, 1.0, 0.433], ["Ga", 0.1667, 0.1667, 0.433], ["Ga", 0.3333, 0.5, 0.433], ["Ga", 0.5, 0.8333, 0.433], ["Ga", 0.5, 0.3333, 0.433], ["Ga", 0.6667, 0.6667, 0.433], ["Ga", 0.8333, 1.0, 0.433], ["Ga", 0.6667, 0.1667, 0.433], ["Ga", 0.8333, 0.5, 0.433], ["Ga", 0.0, 0.8333, 0.433], ["Ga", 1.0, 0.3333, 0.433], ["N", 0.0, 0.5, 0.4194], ["N", 0.1667, 0.8333, 0.4194], ["N", 0.0, 0.0, 0.4194], ["N", 0.1667, 0.3333, 0.4194], ["N", 0.3333, 0.6667, 0.4194], ["N", 0.3333, 0.1667, 0.4194], ["N", 0.5, 0.5, 0.4194], ["N", 0.6667, 0.8333, 0.4194], ["N", 0.5, 0.0, 0.4194], ["N", 0.6667, 0.3333, 0.4194], ["N", 0.8333, 0.6667, 0.4194], ["N", 0.8333, 0.1667, 0.4194], ["Ga", 0.0, 0.5, 0.3775], ["Ga", 0.1667, 0.8333, 0.3775], ["Ga", 0.0, 0.0, 0.3775], ["Ga", 0.1667, 0.3333, 0.3775], ["Ga", 0.3333, 0.6667, 0.3775], ["Ga", 0.3333, 0.1667, 0.3775], ["Ga", 0.5, 0.5, 0.3775], ["Ga", 0.6667, 0.8333, 0.3775], ["Ga", 0.5, 0.0, 0.3775], ["Ga", 0.6667, 0.3333, 0.3775], ["Ga", 0.8333, 0.6667, 0.3775], ["Ga", 0.8333, 0.1667, 0.3775], ["N", 0.1667, 0.6667, 0.3639], ["N", 0.3333, 1.0, 0.3639], ["N", 0.1667, 0.1667, 0.3639], ["N", 0.3333, 0.5, 0.3639], ["N", 0.5, 0.8333, 0.3639], ["N", 0.5, 0.3333, 0.3639], ["N", 0.6667, 0.6667, 0.3639], ["N", 0.8333, 1.0, 0.3639], ["N", 0.6667, 0.1667, 0.3639], ["N", 0.8333, 0.5, 0.3639], ["N", 0.0, 0.8333, 0.3639], ["N", 1.0, 0.3333, 0.3639], ["H", 0.3333, 1.0, 0.3421], ["H", 0.1667, 0.1667, 0.3421], ["H", 0.3333, 0.5, 0.3421], ["H", 0.5, 0.8333, 0.3421], ["H", 0.6667, 0.6667, 0.3421], ["H", 0.6667, 0.1667, 0.3421], ["H", 0.8333, 0.5, 0.3421], ["H", 0.0, 0.8333, 0.3421], ["H", 1.0, 0.3333, 0.3421], ["Ga", 0.9996, 0.4989, 0.0003], ["Ga", 0.1631, 0.8283, 0.001], ["Ga", 0.0054, 0.0005, 0.9985], ["Ga", 0.1672, 0.3352, 0.0029], ["Ga", 0.3352, 0.6669, 0.0013], ["Ga", 0.3359, 0.1701, 0.0004], ["Ga", 0.4998, 0.5015, 0.9994], ["Ga", 0.6655, 0.8306, 0.0], ["Ga", 0.5028, 0.0008, 0.0008], ["Ga", 0.6687, 0.3334, 0.0001], ["Ga", 0.8336, 0.6653, 0.0019], ["Ga", 0.8336, 0.1686, 0.9998], ["N", 0.1664, 0.6635, 0.0143], ["N", 0.3318, 0.9993, 0.0129], ["N", 0.1671, 0.167, 0.0139], ["N", 0.335, 0.5007, 0.0147], ["N", 0.5018, 0.8336, 0.0148], ["N", 0.5029, 0.3363, 0.013], ["N", 0.6672, 0.6662, 0.0138], ["N", 0.8365, 0.0001, 0.0116], ["N", 0.6675, 0.1671, 0.0144], ["N", 0.8338, 0.4988, 0.0146], ["N", 0.0006, 0.8348, 0.0141], ["N", 0.998, 0.3327, 0.0143], ["Ga", 0.1666, 0.6658, 0.0557], ["Ga", 0.3333, 0.9999, 0.0551], ["Ga", 0.1664, 0.1661, 0.0555], ["Ga", 0.3342, 0.5006, 0.0559], ["Ga", 0.5005, 0.8335, 0.0558], ["Ga", 0.5009, 0.3343, 0.0551], ["Ga", 0.6664, 0.6666, 0.0554], ["Ga", 0.8341, 0.0001, 0.0545], ["Ga", 0.667, 0.1669, 0.0556], ["Ga", 0.8334, 0.4995, 0.0558], ["Ga", 0.0003, 0.8341, 0.0556], ["Ga", 0.9991, 0.3333, 0.0557], ["N", 0.0, 0.5, 0.0692], ["N", 0.1667, 0.8333, 0.0692], ["N", 0.0, 0.0, 0.0692], ["N", 0.1667, 0.3333, 0.0692], ["N", 0.3333, 0.6667, 0.0692], ["N", 0.3333, 0.1667, 0.0692], ["N", 0.5, 0.5, 0.0692], ["N", 0.6667, 0.8333, 0.0692], ["N", 0.5, 0.0, 0.0692], ["N", 0.6667, 0.3333, 0.0692], ["N", 0.8333, 0.6667, 0.0692], ["N", 0.8333, 0.1667, 0.0692], ["Ga", 0.0, 0.5, 0.111], ["Ga", 0.1667, 0.8333, 0.111], ["Ga", 0.0, 0.0, 0.111], ["Ga", 0.1667, 0.3333, 0.111], ["Ga", 0.3333, 0.6667, 0.111], ["Ga", 0.3333, 0.1667, 0.111], ["Ga", 0.5, 0.5, 0.111], ["Ga", 0.6667, 0.8333, 0.111], ["Ga", 0.5, 0.0, 0.111], ["Ga", 0.6667, 0.3333, 0.111], ["Ga", 0.8333, 0.6667, 0.111], ["Ga", 0.8333, 0.1667, 0.111], ["N", 0.1667, 0.6667, 0.1247], ["N", 0.3333, 1.0, 0.1247], ["N", 0.1667, 0.1667, 0.1247], ["N", 0.3333, 0.5, 0.1247], ["N", 0.5, 0.8333, 0.1247], ["N", 0.5, 0.3333, 0.1247], ["N", 0.6667, 0.6667, 0.1247], ["N", 0.8333, 1.0, 0.1247], ["N", 0.6667, 0.1667, 0.1247], ["N", 0.8333, 0.5, 0.1247], ["N", 0.0, 0.8333, 0.1247], ["N", 1.0, 0.3333, 0.1247], ["Ga", 0.1667, 0.6667, 0.1665], ["Ga", 0.3333, 1.0, 0.1665], ["Ga", 0.1667, 0.1667, 0.1665], ["Ga", 0.3333, 0.5, 0.1665], ["Ga", 0.5, 0.8333, 0.1665], ["Ga", 0.5, 0.3333, 0.1665], ["Ga", 0.6667, 0.6667, 0.1665], ["Ga", 0.8333, 1.0, 0.1665], ["Ga", 0.6667, 0.1667, 0.1665], ["Ga", 0.8333, 0.5, 0.1665], ["Ga", 0.0, 0.8333, 0.1665], ["Ga", 1.0, 0.3333, 0.1665], ["N", 0.0, 0.5, 0.1802], ["N", 0.1667, 0.8333, 0.1802], ["N", 0.0, 0.0, 0.1802], ["N", 0.1667, 0.3333, 0.1802], ["N", 0.3333, 0.6667, 0.1802], ["N", 0.3333, 0.1667, 0.1802], ["N", 0.5, 0.5, 0.1802], ["N", 0.6667, 0.8333, 0.1802], ["N", 0.5, 0.0, 0.1802], ["N", 0.6667, 0.3333, 0.1802], ["N", 0.8333, 0.6667, 0.1802], ["N", 0.8333, 0.1667, 0.1802], ["Ga", 0.0, 0.5, 0.222], ["Ga", 0.1667, 0.8333, 0.222], ["Ga", 0.0, 0.0, 0.222], ["Ga", 0.1667, 0.3333, 0.222], ["Ga", 0.3333, 0.6667, 0.222], ["Ga", 0.3333, 0.1667, 0.222], ["Ga", 0.5, 0.5, 0.222], ["Ga", 0.6667, 0.8333, 0.222], ["Ga", 0.5, 0.0, 0.222], ["Ga", 0.6667, 0.3333, 0.222], ["Ga", 0.8333, 0.6667, 0.222], ["Ga", 0.8333, 0.1667, 0.222], ["N", 0.1667, 0.6667, 0.2357], ["N", 0.3333, 1.0, 0.2357], ["N", 0.1667, 0.1667, 0.2357], ["N", 0.3333, 0.5, 0.2357], ["N", 0.5, 0.8333, 0.2357], ["N", 0.5, 0.3333, 0.2357], ["N", 0.6667, 0.6667, 0.2357], ["N", 0.8333, 1.0, 0.2357], ["N", 0.6667, 0.1667, 0.2357], ["N", 0.8333, 0.5, 0.2357], ["N", 0.0, 0.8333, 0.2357], ["N", 1.0, 0.3333, 0.2357], ["H", 0.3333, 1.0, 0.2574], ["H", 0.1667, 0.1667, 0.2574], ["H", 0.3333, 0.5, 0.2574], ["H", 0.5, 0.8333, 0.2574], ["H", 0.6667, 0.6667, 0.2574], ["H", 0.6667, 0.1667, 0.2574], ["H", 0.8333, 0.5, 0.2574], ["H", 0.0, 0.8333, 0.2574], ["H", 1.0, 0.3333, 0.2574], ["O", 0.9936, 0.9784, 0.6432], ["O", 0.8139, 0.9731, 0.9107], ["Ta", 0.7401, 0.6099, 0.7192], ["Ta", 0.8388, 0.4473, 0.6655], ["O", 0.948, 0.0006, 0.7552], ["Ta", 0.5907, 0.1073, 0.8751], ["O", 0.4908, 0.5366, 0.9612], ["O", 0.4599, 0.0302, 0.7401], ["O", 0.2744, 0.1875, 0.7865], ["O", 0.1486, 0.6427, 0.7273], ["O", 0.6952, 0.0329, 0.7672], ["Ta", 0.3329, 0.5084, 0.6598], ["O", 0.9908, 0.3436, 0.9139], ["O", 0.1475, 0.9309, 0.6899], ["O", 0.4873, 0.5056, 0.6405], ["O", 0.9824, 0.4954, 0.9601], ["O", 0.1852, 0.9062, 0.7488], ["O", 0.8335, 0.7607, 0.6893], ["O", 0.935, 0.7725, 0.9127], ["Ta", 0.2126, 0.308, 0.7203], ["O", 0.6828, 0.7997, 0.7854], ["O", 0.6579, 0.2864, 0.8583], ["O", 0.085, 0.5357, 0.7778], ["O", 0.979, 0.6279, 0.6822], ["O", 0.3214, 0.5471, 0.9136], ["Sc", 0.35, 0.8311, 0.656], ["O", 0.6247, 0.6757, 0.9079], ["Ta", 0.1976, 0.0903, 0.9341], ["Ta", 0.6165, 0.1555, 0.7621], ["Ta", 0.7089, 0.3727, 0.822], ["O", 0.1603, 0.3588, 0.9643], ["O", 0.0864, 0.8122, 0.8523], ["O", 0.3759, 0.4228, 0.7426], ["Ta", 0.2039, 0.8986, 0.8854], ["O", 0.4889, 0.9867, 0.6378], ["O", 0.4421, 0.5258, 0.7907], ["O", 0.6062, 0.185, 0.8009], ["Ta", 0.9808, 0.6596, 0.938], ["Ta", 0.5488, 0.6558, 0.7635], ["O", 0.6268, 0.7017, 0.7214], ["O", 0.2368, 0.1496, 0.7279], ["O", 0.8152, 0.5807, 0.8271], ["Ta", 0.4377, 0.3481, 0.776], ["O", 0.6738, 0.4636, 0.6909], ["Ta", 0.9657, 0.3484, 0.7736], ["Sc", 0.0679, 0.6933, 0.7602], ["O", 0.4416, 0.1655, 0.6916], ["O", 0.869, 0.678, 0.6367], ["Ta", 0.4897, 0.6692, 0.9366], ["O", 0.5344, 0.2785, 0.7554], ["Ta", 0.8032, 0.814, 0.8974], ["O", 0.5558, 0.386, 0.809], ["O", 0.1933, 0.368, 0.6384], ["O", 0.0835, 0.3128, 0.7456], ["Ta", 0.9354, 0.7754, 0.8285], ["Ta", 0.3197, 0.6872, 0.7156], ["Ta", 0.9372, 0.0932, 0.6648], ["O", 0.6487, 0.8239, 0.9603], ["Ta", 0.8358, 0.9982, 0.7837], ["O", 0.6669, 0.0299, 0.8559], ["Sc", 0.676, 0.9964, 0.938], ["O", 0.3493, 0.6871, 0.9619], ["O", 0.3721, 0.375, 0.6852], ["O", 0.8556, 0.6628, 0.9632], ["O", 0.9432, 0.943, 0.81], ["O", 0.0426, 0.7979, 0.7944], ["O", 0.9426, 0.1904, 0.7956], ["O", 0.3315, 0.1915, 0.9614], ["O", 0.8045, 0.3018, 0.7515], ["O", 0.8608, 0.4957, 0.9149], ["O", 0.8981, 0.6481, 0.7384], ["Sc", 0.3436, 0.8499, 0.9408], ["O", 0.4984, 0.8422, 0.9177], ["O", 0.6848, 0.1664, 0.9115], ["O", 0.0464, 0.0062, 0.9588], ["O", 0.4222, 0.7177, 0.7489], ["O", 0.6805, 0.8316, 0.6394], ["O", 0.3369, 0.8582, 0.6988], ["O", 0.8385, 0.3179, 0.6864], ["O", 0.9543, 0.4597, 0.6355], ["O", 0.3904, 0.9906, 0.8702], ["O", 0.3113, 0.6454, 0.6357], ["O", 0.6562, 0.3532, 0.6413], ["O", 0.5109, 0.9944, 0.962], ["Ta", 0.4859, 0.3102, 0.6668], ["Ta", 0.8222, 0.332, 0.9361], ["O", 0.6937, 0.3341, 0.9612], ["O", 0.1471, 0.7903, 0.9618], ["O", 0.3666, 0.2052, 0.638], ["O", 0.7917, 0.998, 0.6892], ["Ta", 0.1649, 0.3828, 0.9261], ["Sc", 0.111, 0.9996, 0.7758], ["Sc", 0.6652, 0.8011, 0.6795], ["O", 0.8264, 0.1793, 0.96], ["O", 0.1594, 0.7408, 0.9085], ["O", 0.2034, 0.2454, 0.9144], ["O", 0.0841, 0.211, 0.6885], ["Ta", 0.001, 0.7901, 0.6654], ["O", 0.8845, 0.1709, 0.6366], ["O", 0.2433, 0.4941, 0.6988], ["O", 0.306, 0.0021, 0.9228], ["Ta", 0.2988, 0.0132, 0.717], ["O", 0.8283, 0.8093, 0.858], ["O", 0.1634, 0.8218, 0.6394], ["O", 0.6403, 0.5463, 0.7562], ["O", 0.1278, 0.0103, 0.8928], ["O", 0.865, 0.3773, 0.8069], ["O", 0.4439, 0.7125, 0.6803]]}, "structure_after_r2scan": {"lattice_angstrom": [[9.567, 5.524, 0.0], [-9.567, 5.524, 0.0], [0.0, 0.0, 46.801]], "sites_fractional": [["Ga", 0.9972, 0.4984, 0.5982], ["Ga", 0.1646, 0.8325, 0.5993], ["Ga", 0.9963, 0.996, 0.6009], ["Ga", 0.1661, 0.3353, 0.5989], ["Ga", 0.3307, 0.6639, 0.5961], ["Ga", 0.3344, 0.1681, 0.5992], ["Ga", 0.501, 0.5019, 0.5996], ["Ga", 0.6664, 0.8332, 0.6011], ["Ga", 0.5006, 0.9998, 0.5998], ["Ga", 0.6659, 0.3354, 0.6002], ["Ga", 0.8336, 0.6665, 0.5984], ["Ga", 0.837, 0.1684, 0.5984], ["N", 0.1634, 0.6663, 0.585], ["N", 0.3322, 0.0006, 0.586], ["N", 0.1639, 0.1649, 0.5873], ["N", 0.3347, 0.4983, 0.5847], ["N", 0.5005, 0.8326, 0.5855], ["N", 0.501, 0.3357, 0.5858], ["N", 0.6665, 0.6666, 0.5861], ["N", 0.8336, 0.9988, 0.5859], ["N", 0.6683, 0.1691, 0.587], ["N", 0.83, 0.4985, 0.585], ["N", 0.0008, 0.8355, 0.5856], ["N", 0.0021, 0.3347, 0.5846], ["Ga", 0.1657, 0.6667, 0.5436], ["Ga", 0.3332, 1.0, 0.5443], ["Ga", 0.1658, 0.1659, 0.5447], ["Ga", 0.3339, 0.4994, 0.5435], ["Ga", 0.5012, 0.8339, 0.5441], ["Ga", 0.5007, 0.3342, 0.5442], ["Ga", 0.6665, 0.6669, 0.5444], ["Ga", 0.8334, 0.9992, 0.5444], ["Ga", 0.6669, 0.1673, 0.5446], ["Ga", 0.8324, 0.4996, 0.5438], ["Ga", 0.0003, 0.8342, 0.5441], ["Ga", 0.0006, 0.3336, 0.5436], ["N", 0.0, 0.5, 0.5303], ["N", 0.1667, 0.8333, 0.5303], ["N", 0.0, 0.0, 0.5303], ["N", 0.1667, 0.3333, 0.5303], ["N", 0.3333, 0.6667, 0.5303], ["N", 0.3333, 0.1667, 0.5303], ["N", 0.5, 0.5, 0.5303], ["N", 0.6667, 0.8333, 0.5303], ["N", 0.5, 0.0, 0.5303], ["N", 0.6667, 0.3333, 0.5303], ["N", 0.8333, 0.6667, 0.5303], ["N", 0.8333, 0.1667, 0.5303], ["Ga", 0.0, 0.5, 0.4885], ["Ga", 0.1667, 0.8333, 0.4885], ["Ga", 0.0, 0.0, 0.4885], ["Ga", 0.1667, 0.3333, 0.4885], ["Ga", 0.3333, 0.6667, 0.4885], ["Ga", 0.3333, 0.1667, 0.4885], ["Ga", 0.5, 0.5, 0.4885], ["Ga", 0.6667, 0.8333, 0.4885], ["Ga", 0.5, 0.0, 0.4885], ["Ga", 0.6667, 0.3333, 0.4885], ["Ga", 0.8333, 0.6667, 0.4885], ["Ga", 0.8333, 0.1667, 0.4885], ["N", 0.1667, 0.6667, 0.4748], ["N", 0.3333, 1.0, 0.4748], ["N", 0.1667, 0.1667, 0.4748], ["N", 0.3333, 0.5, 0.4748], ["N", 0.5, 0.8333, 0.4748], ["N", 0.5, 0.3333, 0.4748], ["N", 0.6667, 0.6667, 0.4748], ["N", 0.8333, 1.0, 0.4748], ["N", 0.6667, 0.1667, 0.4748], ["N", 0.8333, 0.5, 0.4748], ["N", 0.0, 0.8333, 0.4748], ["N", 1.0, 0.3333, 0.4748], ["Ga", 0.1667, 0.6667, 0.433], ["Ga", 0.3333, 1.0, 0.433], ["Ga", 0.1667, 0.1667, 0.433], ["Ga", 0.3333, 0.5, 0.433], ["Ga", 0.5, 0.8333, 0.433], ["Ga", 0.5, 0.3333, 0.433], ["Ga", 0.6667, 0.6667, 0.433], ["Ga", 0.8333, 1.0, 0.433], ["Ga", 0.6667, 0.1667, 0.433], ["Ga", 0.8333, 0.5, 0.433], ["Ga", 0.0, 0.8333, 0.433], ["Ga", 1.0, 0.3333, 0.433], ["N", 0.0, 0.5, 0.4194], ["N", 0.1667, 0.8333, 0.4194], ["N", 0.0, 0.0, 0.4194], ["N", 0.1667, 0.3333, 0.4194], ["N", 0.3333, 0.6667, 0.4194], ["N", 0.3333, 0.1667, 0.4194], ["N", 0.5, 0.5, 0.4194], ["N", 0.6667, 0.8333, 0.4194], ["N", 0.5, 0.0, 0.4194], ["N", 0.6667, 0.3333, 0.4194], ["N", 0.8333, 0.6667, 0.4194], ["N", 0.8333, 0.1667, 0.4194], ["Ga", 0.0, 0.5, 0.3775], ["Ga", 0.1667, 0.8333, 0.3775], ["Ga", 0.0, 0.0, 0.3775], ["Ga", 0.1667, 0.3333, 0.3775], ["Ga", 0.3333, 0.6667, 0.3775], ["Ga", 0.3333, 0.1667, 0.3775], ["Ga", 0.5, 0.5, 0.3775], ["Ga", 0.6667, 0.8333, 0.3775], ["Ga", 0.5, 0.0, 0.3775], ["Ga", 0.6667, 0.3333, 0.3775], ["Ga", 0.8333, 0.6667, 0.3775], ["Ga", 0.8333, 0.1667, 0.3775], ["N", 0.1667, 0.6667, 0.3639], ["N", 0.3333, 1.0, 0.3639], ["N", 0.1667, 0.1667, 0.3639], ["N", 0.3333, 0.5, 0.3639], ["N", 0.5, 0.8333, 0.3639], ["N", 0.5, 0.3333, 0.3639], ["N", 0.6667, 0.6667, 0.3639], ["N", 0.8333, 1.0, 0.3639], ["N", 0.6667, 0.1667, 0.3639], ["N", 0.8333, 0.5, 0.3639], ["N", 0.0, 0.8333, 0.3639], ["N", 1.0, 0.3333, 0.3639], ["H", 0.3333, 1.0, 0.3421], ["H", 0.1667, 0.1667, 0.3421], ["H", 0.3333, 0.5, 0.3421], ["H", 0.5, 0.8333, 0.3421], ["H", 0.6667, 0.6667, 0.3421], ["H", 0.6667, 0.1667, 0.3421], ["H", 0.8333, 0.5, 0.3421], ["H", 0.0, 0.8333, 0.3421], ["H", 1.0, 0.3333, 0.3421], ["Ga", 0.999, 0.4989, 0.0001], ["Ga", 0.1625, 0.8282, 0.0008], ["Ga", 0.005, 0.0007, 0.9986], ["Ga", 0.1669, 0.3356, 0.0026], ["Ga", 0.335, 0.6674, 0.0011], ["Ga", 0.3351, 0.1697, 0.0001], ["Ga", 0.4994, 0.5018, 0.9992], ["Ga", 0.6647, 0.8309, 1.0], ["Ga", 0.5023, 0.0008, 0.0006], ["Ga", 0.6686, 0.3334, 0.0001], ["Ga", 0.8335, 0.6655, 0.0019], ["Ga", 0.8329, 0.1681, 0.9997], ["N", 0.166, 0.6635, 0.0142], ["N", 0.3314, 0.9992, 0.0128], ["N", 0.167, 0.1676, 0.0138], ["N", 0.3348, 0.5012, 0.0145], ["N", 0.5015, 0.8338, 0.0148], ["N", 0.5025, 0.3365, 0.0128], ["N", 0.667, 0.6664, 0.0137], ["N", 0.836, 0.0001, 0.0117], ["N", 0.6671, 0.167, 0.0143], ["N", 0.8339, 0.499, 0.0146], ["N", 0.0004, 0.835, 0.0141], ["N", 0.9977, 0.3329, 0.0141], ["Ga", 0.1665, 0.6658, 0.0556], ["Ga", 0.3332, 0.9998, 0.055], ["Ga", 0.1664, 0.1662, 0.0555], ["Ga", 0.3341, 0.5007, 0.0558], ["Ga", 0.5003, 0.8336, 0.0557], ["Ga", 0.5008, 0.3343, 0.055], ["Ga", 0.6664, 0.6666, 0.0554], ["Ga", 0.834, 0.0001, 0.0545], ["Ga", 0.6668, 0.1668, 0.0555], ["Ga", 0.8334, 0.4995, 0.0557], ["Ga", 0.0002, 0.834, 0.0556], ["Ga", 0.999, 0.3334, 0.0556], ["N", 0.0, 0.5, 0.0692], ["N", 0.1667, 0.8333, 0.0692], ["N", 0.0, 0.0, 0.0692], ["N", 0.1667, 0.3333, 0.0692], ["N", 0.3333, 0.6667, 0.0692], ["N", 0.3333, 0.1667, 0.0692], ["N", 0.5, 0.5, 0.0692], ["N", 0.6667, 0.8333, 0.0692], ["N", 0.5, 0.0, 0.0692], ["N", 0.6667, 0.3333, 0.0692], ["N", 0.8333, 0.6667, 0.0692], ["N", 0.8333, 0.1667, 0.0692], ["Ga", 0.0, 0.5, 0.111], ["Ga", 0.1667, 0.8333, 0.111], ["Ga", 0.0, 0.0, 0.111], ["Ga", 0.1667, 0.3333, 0.111], ["Ga", 0.3333, 0.6667, 0.111], ["Ga", 0.3333, 0.1667, 0.111], ["Ga", 0.5, 0.5, 0.111], ["Ga", 0.6667, 0.8333, 0.111], ["Ga", 0.5, 0.0, 0.111], ["Ga", 0.6667, 0.3333, 0.111], ["Ga", 0.8333, 0.6667, 0.111], ["Ga", 0.8333, 0.1667, 0.111], ["N", 0.1667, 0.6667, 0.1247], ["N", 0.3333, 1.0, 0.1247], ["N", 0.1667, 0.1667, 0.1247], ["N", 0.3333, 0.5, 0.1247], ["N", 0.5, 0.8333, 0.1247], ["N", 0.5, 0.3333, 0.1247], ["N", 0.6667, 0.6667, 0.1247], ["N", 0.8333, 1.0, 0.1247], ["N", 0.6667, 0.1667, 0.1247], ["N", 0.8333, 0.5, 0.1247], ["N", 0.0, 0.8333, 0.1247], ["N", 1.0, 0.3333, 0.1247], ["Ga", 0.1667, 0.6667, 0.1665], ["Ga", 0.3333, 1.0, 0.1665], ["Ga", 0.1667, 0.1667, 0.1665], ["Ga", 0.3333, 0.5, 0.1665], ["Ga", 0.5, 0.8333, 0.1665], ["Ga", 0.5, 0.3333, 0.1665], ["Ga", 0.6667, 0.6667, 0.1665], ["Ga", 0.8333, 1.0, 0.1665], ["Ga", 0.6667, 0.1667, 0.1665], ["Ga", 0.8333, 0.5, 0.1665], ["Ga", 0.0, 0.8333, 0.1665], ["Ga", 1.0, 0.3333, 0.1665], ["N", 0.0, 0.5, 0.1802], ["N", 0.1667, 0.8333, 0.1802], ["N", 0.0, 0.0, 0.1802], ["N", 0.1667, 0.3333, 0.1802], ["N", 0.3333, 0.6667, 0.1802], ["N", 0.3333, 0.1667, 0.1802], ["N", 0.5, 0.5, 0.1802], ["N", 0.6667, 0.8333, 0.1802], ["N", 0.5, 0.0, 0.1802], ["N", 0.6667, 0.3333, 0.1802], ["N", 0.8333, 0.6667, 0.1802], ["N", 0.8333, 0.1667, 0.1802], ["Ga", 0.0, 0.5, 0.222], ["Ga", 0.1667, 0.8333, 0.222], ["Ga", 0.0, 0.0, 0.222], ["Ga", 0.1667, 0.3333, 0.222], ["Ga", 0.3333, 0.6667, 0.222], ["Ga", 0.3333, 0.1667, 0.222], ["Ga", 0.5, 0.5, 0.222], ["Ga", 0.6667, 0.8333, 0.222], ["Ga", 0.5, 0.0, 0.222], ["Ga", 0.6667, 0.3333, 0.222], ["Ga", 0.8333, 0.6667, 0.222], ["Ga", 0.8333, 0.1667, 0.222], ["N", 0.1667, 0.6667, 0.2357], ["N", 0.3333, 1.0, 0.2357], ["N", 0.1667, 0.1667, 0.2357], ["N", 0.3333, 0.5, 0.2357], ["N", 0.5, 0.8333, 0.2357], ["N", 0.5, 0.3333, 0.2357], ["N", 0.6667, 0.6667, 0.2357], ["N", 0.8333, 1.0, 0.2357], ["N", 0.6667, 0.1667, 0.2357], ["N", 0.8333, 0.5, 0.2357], ["N", 0.0, 0.8333, 0.2357], ["N", 1.0, 0.3333, 0.2357], ["H", 0.3333, 1.0, 0.2574], ["H", 0.1667, 0.1667, 0.2574], ["H", 0.3333, 0.5, 0.2574], ["H", 0.5, 0.8333, 0.2574], ["H", 0.6667, 0.6667, 0.2574], ["H", 0.6667, 0.1667, 0.2574], ["H", 0.8333, 0.5, 0.2574], ["H", 0.0, 0.8333, 0.2574], ["H", 1.0, 0.3333, 0.2574], ["O", 0.9901, 0.9782, 0.6428], ["O", 0.8126, 0.9705, 0.9104], ["Ta", 0.7397, 0.611, 0.7185], ["Ta", 0.8381, 0.4455, 0.6653], ["O", 0.9484, 0.9967, 0.7535], ["Ta", 0.5833, 0.1007, 0.8749], ["O", 0.4908, 0.5357, 0.9609], ["O", 0.4586, 0.0276, 0.7385], ["O", 0.2695, 0.1849, 0.7857], ["O", 0.1412, 0.6318, 0.7269], ["O", 0.701, 0.0393, 0.7643], ["Ta", 0.3318, 0.5057, 0.6594], ["O", 0.9885, 0.3383, 0.9145], ["O", 0.1449, 0.9296, 0.6892], ["O", 0.4879, 0.5039, 0.6405], ["O", 0.9825, 0.4943, 0.9599], ["O", 0.1851, 0.9042, 0.7481], ["O", 0.8309, 0.7636, 0.6887], ["O", 0.9266, 0.7645, 0.9126], ["Ta", 0.2072, 0.3045, 0.7194], ["O", 0.6769, 0.8002, 0.7833], ["O", 0.6497, 0.2775, 0.8571], ["O", 0.0772, 0.5301, 0.7781], ["O", 0.9723, 0.6277, 0.6827], ["O", 0.32, 0.546, 0.9139], ["Sc", 0.343, 0.8264, 0.6558], ["O", 0.6228, 0.6755, 0.9074], ["Ta", 0.1951, 0.0871, 0.934], ["Ta", 0.6154, 0.1563, 0.76], ["Ta", 0.7029, 0.3645, 0.821], ["O", 0.1612, 0.3572, 0.964], ["O", 0.0785, 0.8072, 0.852], ["O", 0.3704, 0.4219, 0.7418], ["Ta", 0.1968, 0.8935, 0.885], ["O", 0.4841, 0.9824, 0.6379], ["O", 0.4405, 0.5228, 0.7901], ["O", 0.5999, 0.1788, 0.7986], ["Ta", 0.9786, 0.6561, 0.9378], ["Ta", 0.5431, 0.6515, 0.7623], ["O", 0.6224, 0.698, 0.7203], ["O", 0.236, 0.1483, 0.7268], ["O", 0.8116, 0.5737, 0.8252], ["Ta", 0.4323, 0.3442, 0.7748], ["O", 0.6732, 0.462, 0.6905], ["Ta", 0.96, 0.344, 0.7729], ["Sc", 0.0663, 0.6914, 0.7597], ["O", 0.4406, 0.1642, 0.6908], ["O", 0.8642, 0.6751, 0.6367], ["Ta", 0.4893, 0.6679, 0.9364], ["O", 0.5285, 0.2755, 0.7536], ["Ta", 0.8012, 0.8121, 0.8964], ["O", 0.5498, 0.3779, 0.8077], ["O", 0.192, 0.3654, 0.6381], ["O", 0.0786, 0.3107, 0.7445], ["Ta", 0.9299, 0.7691, 0.8272], ["Ta", 0.3136, 0.682, 0.7149], ["Ta", 0.9313, 0.0923, 0.6641], ["O", 0.6462, 0.8232, 0.9604], ["Ta", 0.835, 0.9967, 0.7815], ["O", 0.6575, 0.02, 0.8564], ["Sc", 0.6754, 0.9952, 0.9376], ["O", 0.3492, 0.6873, 0.9618], ["O", 0.3695, 0.3725, 0.6848], ["O", 0.8547, 0.6601, 0.9633], ["O", 0.9365, 0.9358, 0.8083], ["O", 0.0452, 0.7956, 0.7943], ["O", 0.9457, 0.1866, 0.7942], ["O", 0.3305, 0.187, 0.9612], ["O", 0.8033, 0.3107, 0.7506], ["O", 0.858, 0.4915, 0.9149], ["O", 0.8977, 0.659, 0.7388], ["Sc", 0.3421, 0.8487, 0.9404], ["O", 0.4969, 0.8418, 0.9176], ["O", 0.6814, 0.1651, 0.9113], ["O", 0.0451, 0.0053, 0.9591], ["O", 0.4145, 0.7126, 0.7483], ["O", 0.6811, 0.8341, 0.6392], ["O", 0.3295, 0.8526, 0.6986], ["O", 0.8383, 0.3156, 0.686], ["O", 0.9579, 0.4638, 0.6358], ["O", 0.3828, 0.9873, 0.8697], ["O", 0.3102, 0.6434, 0.6354], ["O", 0.6566, 0.3519, 0.641], ["O", 0.5088, 0.9927, 0.9619], ["Ta", 0.4853, 0.3098, 0.6662], ["Ta", 0.8196, 0.3282, 0.9356], ["O", 0.694, 0.3321, 0.9613], ["O", 0.1458, 0.7895, 0.9618], ["O", 0.3651, 0.2037, 0.6378], ["O", 0.7878, 0.9993, 0.689], ["Ta", 0.1643, 0.379, 0.9257], ["Sc", 0.1084, 0.9948, 0.7751], ["Sc", 0.6615, 0.8028, 0.6793], ["O", 0.8243, 0.176, 0.96], ["O", 0.1539, 0.7371, 0.9084], ["O", 0.2053, 0.2434, 0.914], ["O", 0.0793, 0.2083, 0.6878], ["Ta", 0.996, 0.7894, 0.6651], ["O", 0.8791, 0.1723, 0.6364], ["O", 0.2389, 0.4896, 0.6977], ["O", 0.3022, 0.9986, 0.9222], ["Ta", 0.2968, 0.0121, 0.7161], ["O", 0.824, 0.8034, 0.857], ["O", 0.1587, 0.8191, 0.6392], ["O", 0.637, 0.5436, 0.755], ["O", 0.1176, 0.002, 0.8934], ["O", 0.8583, 0.3636, 0.8071], ["O", 0.4401, 0.7088, 0.6801]]}, "definitions": "The barrier for holes is the channel's valence edge less the insulator's, and that for electrons is the insulator's conduction edge less the channel's. By our own rule, the glass's valence edge passes over one filled level for every 20 anions, which in oxides usually puts it 0.2 to 0.7 eV under the highest, and with nitrogen can put it further. Its conduction edge passes over up to as many empty levels that are spread over fewer than ten atoms.", "run_times": ["r²SCAN and HSE06 on the channel's crystal (4 atoms): 11 s on 16 vCPUs (Intel Xeon).", "melt, quench and vibrations of the glass with PET-MAD, 6 runs (99 atoms): 1,970 to 3,091 s each on 4 vCPUs (AMD EPYC).", "r²SCAN relaxation of the glass in the DFT code, 6 runs (99 atoms): 125 to 1,124 s each on 16 vCPUs (AMD EPYC, Intel Xeon).", "levels of the glass in the DFT code, once with HSE06 and twice with dielectric-dependent PBE0, 6 runs (99 atoms): 198 to 1,037 s each on 16 vCPUs (AMD EPYC, Intel Xeon).", "melt and quench of the insulator on the channel with PET-MAD, 10 runs (276 atoms): 581 to 1,950 s each on 16 vCPUs (AMD EPYC, Intel Xeon).", "r²SCAN relaxation of the stack in the DFT code, 10 runs (366 atoms): 359 to 1,039 s each on 16 vCPUs (AMD EPYC, Intel Xeon)."]}